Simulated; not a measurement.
{"formula": "Ti13In3", "space_group": "Amm2", "property": "orbital make-up of the electronic states", "method": {"name": "r²SCAN, with Löwdin's projections of the states", "program": "our DFT code", "known_error": "In our tests on 61 crystals, our DFT code and VASP agreed within 0.05 eV on a centre and 1 point on a share nine times in ten, but another choice of orbitals often changes a share by 10 to 60% of itself, and typically moves a centre by 0.1 eV, or by 0.3 for an early metal's d and 0.7 for a metal's p."}, "notes": ["Our DFT code projects the states on free atoms' orbitals, made orthogonal by Löwdin's method, and our own script averages over energy, so counts and shares are approximate.", "A shell's centre is the mean energy of the middle 80% of its filled states, over all its element's atoms, and its marks are the means around their 10% and 90% points. Its count includes its share of the bonds, so a formally empty shell has one too.", "Energies are from the Fermi level, and states are counted down to −17 eV. A shell may have gaps between its marks, so its centre is a mean and needn't be a level. Weight in a distant band can pull a mark far out, and the centre too.", "Densities of states are of both spins, and are converged to about 5%, except beside narrow peaks and in dips. Those at the Fermi level are averaged over about 0.1 eV, so beside a steep edge they take in its tail.", "The rest of the states lies in shells that aren't named, such as most elements' outer s, or in no orbital, as between the atoms. Most metals' empty p shells aren't projected on, so their neighbours' counts and shares take in part of that weight.", "These states are calculated without spin–orbit coupling, which would split In 5p.", "The remaining notes are on the crystal's structure and ground state.", "r²SCAN can give a metal moments that are too large, or that the real one lacks, and can choose the wrong order."], "caution": "The crystal's structure or ground state is in some doubt; see the notes after the results.", "structure": {"cell": {"a": 7.056, "b": 9.098, "c": 9.096}, "sites": [["Ti", "2a", 0, 0, 0], ["Ti", "2a", 0, 0, 0.4772], ["Ti", "2b", 0.5, 0, 0.4801], ["Ti", "4c", 0.2465, 0, 0.2473], ["Ti", "4d", 0, 0.2359, 0.2401], ["Ti", "4e", 0.5, 0.2422, 0.2365], ["Ti", "8f", 0.2469, 0.2425, 0.4855], ["In", "2b", 0.5, 0, 0.9972], ["In", "4c", 0.244, 0, 0.7364]], "relaxed_in": "r²SCAN", "starting_structure": "a calculated one from the Alexandria database"}, "values": {"filled_shells": {"Ti 3d": {"electrons_per_atom": 2.9, "centre_eV": -1.1, "lower_mark_eV": -2.5, "upper_mark_eV": -0.3}, "In 5s": {"electrons_per_atom": 1.2, "centre_eV": -6.1, "lower_mark_eV": -8.0, "upper_mark_eV": -2.7}, "In 5p": {"electrons_per_atom": 2.7, "centre_eV": -2.57, "lower_mark_eV": -5.5, "upper_mark_eV": -0.6}}, "states_at_the_fermi_level_per_eV_per_atom": 0.75, "mean_states_per_eV_per_atom_in_ranges_from_the_fermi_level": {"−1.5 to 0 eV": 1.32, "−0.3 to 0 eV": 0.93, "0 to 0.3 eV": 0.84, "0 to 1.5 eV": 1.06}, "shares_at_the_fermi_level_percent": {"Ti 3d": 80, "In 5p": 7, "In 5s": 1, "the rest": 12}, "states_at_the_fermi_level_per_eV_per_atom_of_its_element": {"Ti 3d": 0.74, "In 5s": 0.022, "In 5p": 0.28}}, "ground_state": {"method": "r²SCAN", "program": "our DFT code", "energy_above_hull_meV_per_atom": 53, "magnetic_order": "ferrimagnetic", "kind_of_order_is_decided_in_this_method": false}, "notes_on_the_results": {"notes": ["Within 1.5 eV of the Fermi level the density of states, per eV and atom and averaged over about 0.1 eV, is highest (1.94) at −0.70 eV. It stays above half of that from −1.18 to −0.12 eV. Within 1.5 eV of the Fermi level it is lowest (0.75) at the Fermi level.", "The remaining notes are on the crystal's structure and ground state.", "The magnetic order is undecided, since the lowest states are too close to rank with confidence.", "In its magnetic order, a distortion strains the crystal by up to 0.3% and shifts atoms by up to 0.09 Å, which is averaged out in the structure that is given."]}, "run_times": {"this_property": ["Our DFT code, r²SCAN single point with density of states (16 atoms, 180 k-points, 10×10×10 k-mesh for the density of states, spin-polarised): 8.7 min on 16 vCPUs (Intel Xeon)."]}}